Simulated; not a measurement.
{"step": "TiF2* + H* → TiF* + HF*", "face": "γ-TiAl(110)", "about": "Part of a network of reactions for the thermal atomic layer deposition of TiAl on itself. The slab was cut from the crystal at rev-vdW-DF2's lattice (a = 2.808, c = 4.064 Å), and is 8.4 Å thick, with its lowest 57% of atoms held and Al outermost. Its indices are those of the usual four-atom cell, whose a is √2 times that one. In rev-vdW-DF2 it had the lowest surface energy, by only 1 to 3%, of 8 endings of 5 low-index faces that aren't polar, each in its smallest cell, at chemical potentials midway between those of the film's equilibria with its two neighbouring solids. In rev-vdW-DF2's tests of this slab with Cl, CO and an adatom, a finer k-mesh than the energies' moved an energy of adsorption by up to 0.02 eV (1.3%), a wider cell (where the site was the same) by 0.02 eV (1.4%), and more held layers by 0.09 eV (6.0%), where the percentages are of those energies' mean size. The film is taken to be this form of the crystal, though it may grow in another, or be amorphous. The clean slab has no moment in rev-vdW-DF2, but r²SCAN+rVV10 has a magnetic state that is 5 meV an atom lower, which isn't used.", "method": "Plane-wave PAW DFT in our DFT code. rev-vdW-DF2 made the structures and vibrations, from starts that learned potentials proposed, and r²SCAN+rVV10, optB88-vdW and RPBE are single points on those structures. optB88-vdW is close kin to rev-vdW-DF2, so their agreement shows little, and RPBE has no dispersion, so it binds large fragments too weakly. A star marks what is adsorbed. Each fragment is alone in its cell on a clean face, where a film that grows is crowded and rough. Energies are electronic, with no zero-point energy unless they say so. The slab is Al48Ti36, with its lowest 48 atoms held, in a cell of 1.37 nm² by 25 Å, with a dipole correction. Its k-mesh is 2×2 shifted for structures and 3×3 for energies, which are extrapolated from a Gaussian smearing of 0.2 eV. Each energy had a search for lower electronic states. rev-vdW-DF2's also tested for a magnet, and the other methods have spin only where it found one. Wavenumbers are with the slab held still, so by the reduced mass the stretch of a bond to one of its atoms is too low, by up to about half where that atom is much the lighter. Reactants and products are each at their lowest found, and apart, from runs that aren't among those timed here. Atoms count as bonded within 1.22 times the sum of their covalent radii plus 0.1 Å, and hollows of different stacking aren't told apart.", "search": "The learned potential PET-MAD began 18 scans and 40 guesses with the bonds half made, and refined the lowest, which it also tried at 24 other places. Another learned potential climbed from 32 copies of the lowest tops. DFT tried 1 of the lowest paths, and a lower one may exist. Moves between sites and conformers are taken to be faster than the step. One calculator jumped between all these structures, which is the likely cause of any warning on its trajectory's energy.", "known_errors": ["Against 15 barriers of small molecules on Ru, Rh, Ir and NiAl, derived from measurements (three are those of functionals that match molecular beams, one of them RPBE), the mean absolute error was 0.41 eV (46% of the mean size) in rev-vdW-DF2, 0.50 (55%) in r²SCAN+rVV10, 0.35 (39%) in optB88-vdW and 0.16 (18%) in RPBE. On average rev-vdW-DF2 put the 7 from the gas 0.56 eV (77%) too low, the 5 splittings on the surface 0.29 eV (31%) too low and the 3 recombinations 0.28 eV (22%) too high. In rev-vdW-DF2, 29 differences between them of over 0.2 eV (0.87 on average) were 58% off, and 86% had the right sign. So rev-vdW-DF2 missed our pass mark (0.2 eV and 25%, with differences under 50% off and 85% right in sign). RPBE met it. Trends between faces are barely tested. No measured case had a halogen, a precursor or a large ligand, or was on Mo or a silicide.", "In all 26 whole reactions that were checked against tabulated enthalpies (of metal halides, carbonyls and RuO₄), all four methods put the way from the gaseous precursor to the film too far uphill, by a mean 1.6 to 1.9 eV a molecule (47% to 57% of the mean size). Their spread doesn't show this error, and how it's shared among the steps is unknown.", "A random 162 steps were searched again on PET-MAD alone, about three times as hard and from another seed. In rev-vdW-DF2 its top was over 0.1 eV lower (about 14% of a typical barrier) in 24, and that much higher in 11. Only 10 of the lower ones were converged saddles that lead to the products, and those were at most 0.5 eV lower.", "As a test of the program alone, VASP made r²SCAN+rVV10 single points on the same structures for 1099 steps of smaller fragments without spin. Its barriers differed from our DFT code's by a mean 0.004 eV (0.6% of their mean size), and by at most 0.03."], "outcome": "The top is a saddle that was converged on DFT's forces, with a negative curvature along its mode. DFT relaxations from its two sides gave the structures before and after it. Those could stop at 0.05 eV/Å, so either may be a shelf and no true minimum. It's the highest point of a path of several stages, not all of which DFT followed.", "top_above_the_reactants_eV": {"rev-vdW-DF2": 2.76, "r²SCAN+rVV10": 2.96, "optB88-vdW": 2.84, "RPBE": 2.34, "range": "0.62 eV, 23% of their mean size (0.20 eV without RPBE)"}, "reaction_energy_eV": {"rev-vdW-DF2": 2.61, "r²SCAN+rVV10": 2.85, "optB88-vdW": 2.7, "RPBE": 2.18, "range": "0.67 eV, 26% of their mean size (0.24 eV without RPBE)", "signs": "agree"}, "rates": {"about": "By transition-state theory, at kT/h over the highest in free energy of the top and the two sides, with no tunnelling, diffusion or count of equivalent paths. Where two fragments meet, a constant is per site, and is to be multiplied by both coverages. The adsorbate's atoms vibrate harmonically on a rigid slab, with imaginary modes and those under 50 cm⁻¹ raised to that, which understates the entropy of what is loosely bound.", "°C": [200, 300, 400], "forward": {"rev-vdW-DF2_zero_point_change_to_the_top_eV": 0.03, "rev-vdW-DF2_prefactor_over_the_top_at_300_°C_per_s": "5.9e+14", "log10_rate_constant_per_s": {"rev-vdW-DF2": [-15.1, -9.8, -6.0], "r²SCAN+rVV10": [-17.2, -11.5, -7.5], "optB88-vdW": [-16.0, -10.5, -6.7], "RPBE": [-10.7, -6.1, -2.9], "range": [6.5, 5.4, 4.6], "range_without_RPBE": [2.1, 1.7, 1.5]}}, "backward": {"rev-vdW-DF2_zero_point_change_to_the_top_eV": 0.01, "rev-vdW-DF2_prefactor_over_the_top_at_300_°C_per_s": "1.0e+12", "log10_rate_constant_per_s": {"rev-vdW-DF2": [10.4, 10.7, 10.9], "r²SCAN+rVV10": [10.8, 11.0, 11.2], "optB88-vdW": [10.4, 10.7, 10.9], "RPBE": [10.2, 10.5, 10.7], "range": [0.6, 0.5, 0.5], "range_without_RPBE": [0.4, 0.3, 0.3]}}}, "in_rev-vdW-DF2": {"apart": {"TiF2*": "Ti to 4 Al and 1 Ti; F to 1 Al (×2)", "H*": "H to 1 Al and 2 Ti", "TiF*": "Ti to 4 Al and 1 Ti", "HF*": "no bond to the slab"}, "along_the_path": {"before": {"eV_against_the_top_on_the_structures_mesh": -0.35, "parting_Ti1–F2_Å": 2.29, "forming_F2–H4_Å": 0.98, "bonded": "Ti to 4 Al and 1 Ti; F to 1 Al"}, "top": {"eV_against_the_top_on_the_structures_mesh": 0.0, "parting_Ti1–F2_Å": 2.95, "forming_F2–H4_Å": 0.95, "bonded": "Ti to 4 Al and 1 Ti"}, "after": {"eV_against_the_top_on_the_structures_mesh": -0.12, "parting_Ti1–F2_Å": 4.65, "forming_F2–H4_Å": 0.95, "bonded": "Ti to 4 Al and 1 Ti"}}, "at_the_top": {"bonds_to_the_slab_Å": {"Ti1–Ti(s)": [2.67], "Ti1–Al(s)": [2.81, 2.81, 2.81, 2.82]}, "own_bonds_Å": {"Ti1–F3": 1.8, "F2–H4": 0.95}, "bader_charge_e": 0.4, "bader_charges_e": {"Ti1": 1.14, "F2": -0.74, "F3": -0.65, "H4": 0.65}, "work_function_eV": {"clean": 4.29, "with_it": 4.84}, "d_band_centre_of_the_bonded_atoms_when_clean_eV": 1.13, "moment_of_the_cell_μB": 0.9, "largest_move_of_a_slab_atom_Å": 0.12, "wavenumbers_cm-1": "49i 29 44 87 109 128 145 159 303 322 660 3579", "structure_Å": "Ti1 0.00 0.00 1.24; F2 2.41 -0.01 2.93; F3 -0.55 0.01 2.95; H4 3.03 0.00 2.21; Ti(s) -0.03 -0.01 -1.43; Al(s) -2.11 -1.40 0.02; Al(s) 2.10 -1.41 -0.01; Al(s) -2.11 1.39 0.01; Al(s) 2.10 1.40 -0.01"}}, "doubts": ["Some of these results are doubtful; see the notes after them."], "notes_on_the_results": {"doubts": ["TiF2* has a moment, but r²SCAN+rVV10 would make the whole slab a magnet. So that method ran without spin, and its energy includes rev-vdW-DF2's change with spin, of -0.01 eV.", "TiF2* has a moment in RPBE that differs from rev-vdW-DF2's by over 2 μB, so that energy may include the slab's own magnetism.", "TiF* has a moment, but r²SCAN+rVV10 would make the whole slab a magnet. So that method ran without spin, and its energy includes rev-vdW-DF2's change with spin, of -0.01 eV.", "TiF* has a moment in RPBE that differs from rev-vdW-DF2's by over 2 μB, so that energy may include the slab's own magnetism.", "The top has a moment, but r²SCAN+rVV10 would make the whole slab a magnet. So that method ran without spin, and its energy includes rev-vdW-DF2's change with spin, of -0.02 eV.", "The top has a moment in RPBE that differs from rev-vdW-DF2's by over 2 μB, so that energy may include the slab's own magnetism."]}, "run_times": ["a search for a fragment's poses with the learned potential PET-MAD (87 atoms): 379 s on 16 vCPUs (AMD EPYC).", "a search for a step's saddles with the learned potential PET-MAD (88 atoms): 1,821 s on 16 vCPUs (AMD EPYC).", "rev-vdW-DF2 search for a saddle and its ends in our DFT code, with the learned potential PET-MAD choosing the steps (88 atoms): 956 s on 16 vCPUs (AMD EPYC).", "rev-vdW-DF2 relaxation of a slab in our DFT code (84 atoms): 24 s on 16 vCPUs (AMD EPYC).", "rev-vdW-DF2 single point on a slab in our DFT code, with a search for lower electronic states, 4 runs (84 to 88 atoms): 22 to 860 s each on 16 vCPUs (AMD EPYC, Intel Xeon).", "r²SCAN+rVV10 single point on a slab in our DFT code, with a search for lower electronic states, 2 runs (84 to 88 atoms): 85 to 199 s each on 16 vCPUs (AMD EPYC, Intel Xeon).", "optB88-vdW single point on a slab in our DFT code, with a search for lower electronic states, 2 runs (84 to 88 atoms): 35 to 277 s each on 16 vCPUs (AMD EPYC).", "RPBE single point on a slab in our DFT code, with a search for lower electronic states, 2 runs (84 to 88 atoms): 26 to 717 s each on 16 vCPUs (AMD EPYC, Intel Xeon).", "searches for saddles and their ends with a learned potential, and not DFT (88 atoms): 45 s on one shared H100.", "rev-vdW-DF2 force constants of an adsorbate by finite differences in our DFT code (88 atoms): 528 s on 16 vCPUs (AMD EPYC)."]}